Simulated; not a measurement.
{"formula": "Cs2Sn2Se2S", "space_group": "C2/m", "property": "relaxed structure and formation energy", "method": {"name": "r²SCAN+rVV10", "program": "dft"}, "notes": ["A learned potential took the relaxation's first steps, and DFT finished it. No distortion of lower symmetry was looked for, except any that an order of spins or orbitals brings, so the crystal may be unstable against one.", "The values with spin–orbit coupling rest on a further run, with no atom moved. All the others leave it out.", "The hull is built from a list of measured and predicted phases of these elements, in the same method. Most of those were relaxed by a learned potential and then loosely by DFT, which in a few left the potential's cell as it was.", "The formation energy is relative to bcc Cs, grey Sn, trigonal Se and orthorhombic S₈.", "Our list of phases has no other structure of this formula, so none was compared."], "caution": "Some of these results are doubtful; see the notes after them.", "structure": {"cell": {"a": 13.968, "b": 4.073, "c": 10.198, "beta": 124.18}, "sites": [["Cs", "4i", 0.457, 0, 0.686], ["Sn", "4i", 0.2153, 0, 0.1093], ["Se", "4i", 0.1978, 0, 0.6748], ["S", "2a", 0, 0, 0]], "relaxed_in": "r²SCAN+rVV10", "before_relaxation": {"source": "a calculated one from the Alexandria database", "space_group": "C2/m", "cell": {"a": 14.237, "b": 4.174, "c": 10.391, "beta": 124.12}, "sites": [["Cs", "4i", 0.4529, 0, 0.6868], ["Sn", "4i", 0.2146, 0, 0.1092], ["Se", "4i", 0.1973, 0, 0.6781], ["S", "2a", 0, 0, 0]]}}, "values": {"formation_energy_eV_per_atom": -0.943, "energy_above_hull_meV_per_atom": 38, "cohesive_energy_eV_per_atom": 3.37, "band_gap_eV": 0.65, "gap_is_direct": false, "least_direct_gap_eV": 0.82, "density_g_per_cm3": 4.8, "volume_Å3_per_atom": 34.28, "magnetic_order": "none", "formation_energy_with_spin_orbit_eV_per_atom": -0.939, "band_gap_with_spin_orbit_eV": 0.64, "least_direct_gap_with_spin_orbit_eV": 0.79, "dimensions_of_bonding": 3, "is_polar": false, "nearest_neighbours_Å": {"Sn–S": 2.55, "Sn–Se": 2.73, "Cs–S": 3.55}, "neighbours": {"Cs": "2 S at 3.55 Å, 5 Se (1 at 3.56, 2 at 3.66 and 2 at 3.99 Å) and 1 Sn at 3.82 Å", "Sn": "1 S at 2.55 Å and 2 Se at 2.73 Å [SnSSe₂ trigonal pyramid]", "Se": "2 Sn at 2.73 Å (96° apart) and 5 Cs (1 at 3.56, 2 at 3.66 and 2 at 3.99 Å)", "S": "2 Sn at 2.55 Å (180° apart) and 4 Cs at 3.55 Å"}, "shortest_distances_of_other_pairs_Å": {"Sn–Sn": 3.53}, "lowest_mixture_of_other_formulas": [{"formula": "Cs3SnSe3", "space_group": "C2/c", "share_of_atoms": 0.5, "formation_energy_eV_per_atom": -1.247, "structure_is_by_analogy": true}, {"formula": "CsSnS2", "space_group": "Pnma", "share_of_atoms": 0.286, "formation_energy_eV_per_atom": -1.012, "structure_is_from": "Alexandria"}, {"formula": "SnSe", "space_group": "Pnma", "share_of_atoms": 0.143, "formation_energy_eV_per_atom": -0.478, "structure_is_from": "the Materials Project"}, {"formula": "Sn", "share_of_atoms": 0.071}], "energy_above_that_mixture_meV_per_atom": 38}, "notes_on_the_results": {"notes": ["With a gap as narrow as this crystal's, r²SCAN+rVV10 can put the wrong valley lowest, as it does in Ge.", "Through its 2 Se and 1 S, Sn shares corners with 3 Sn (Sn–Se/S–Sn 96 to 180°). That count leaves out Cs.", "No moments survive from a start with parallel spins.", "The band gap is indirect, from a point near k = (0, 0.1, 0) to the zone-boundary point k = (0.5, 0.5, −0.5). The least direct gap lies at Γ. Here k is in the reciprocal axes of the conventional cell.", "At its size, the gap in r²SCAN+rVV10 is typically 20 to 40% too narrow, by our tests, and can be under half the real one."], "on_the_method": {"known_error": "On compounds with a large volume per atom in our tests, it missed measured formation enthalpies by 0.06 eV per atom and volumes by 1.7% on average. Its competing phases and elements may have used any of our builds. Put on one zero, their energies agreed within 0.13 meV per atom in nine of ten, but about one magnetic run in fifty ended in another state."}}, "run_times": {"relaxation_and_ground_state": ["The learned potential PET-MAD, first guess at the structure, which DFT may not use (7 atoms): 10 s on 4 vCPUs (AMD EPYC).", "r²SCAN+rVV10 single point, 3 runs (7 atoms): from 6 s (60 k-points) to 25 s (180 k-points) on 4 vCPUs (Intel Xeon), summing to 46 s.", "r²SCAN+rVV10 relaxation (7 atoms, 81 k-points, 9 steps): 16 s on 16 vCPUs (Intel Xeon).", "r²SCAN+rVV10 single point with band energies (7 atoms, 108 k-points, bands at 180 k-points): 20 s on 16 vCPUs (Intel Xeon).", "r²SCAN+rVV10 single point with band energies, 2 runs (7 atoms, 108 k-points): 8 s (bands at 15 k-points) and 14 s (bands at 35 k-points) on 4 vCPUs.", "r²SCAN+rVV10+SOC single point with band energies (7 atoms, 60 k-points, bands at 12 k-points): 10 s on 16 vCPUs (Intel Xeon).", "Together these used 17 vCPU-minutes."]}}